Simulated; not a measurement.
{"formula": "La4GaPS2", "space_group": "P2/m", "property": "orbital make-up of the electronic states", "method": {"name": "r²SCAN+rVV10, with Löwdin's projections of the states", "program": "our DFT code", "known_error": "In our tests on 61 crystals, our DFT code and VASP agreed within 0.05 eV on a centre and 1 point on a share nine times in ten, but another choice of orbitals often changes a share by 10 to 60% of itself, and typically moves a centre by 0.1 eV, or by 0.3 for an early metal's d and 0.7 for a metal's p."}, "notes": ["Our DFT code projects the states on free atoms' orbitals, made orthogonal by Löwdin's method, and our own script averages over energy, so counts and shares are approximate.", "A shell's centre is the mean energy of the middle 80% of its filled states, over all its element's atoms, and its marks are the means around their 10% and 90% points. Its count includes its share of the bonds, so a formally empty shell has one too.", "Energies are from the Fermi level, and states are counted down to −12 eV, or −17 for La 5d, Ga 4s, Ga 4p, P 3p and S 3p. A shell may have gaps between its marks, so its centre is a mean and needn't be a level. Weight in a distant band can pull a mark far out, and the centre too.", "Densities of states are of both spins, and are converged to about 5%, except beside narrow peaks and in dips. Those at the Fermi level are averaged over about 0.1 eV, so beside a steep edge they take in its tail.", "The rest of the states lies in shells that aren't named, such as most elements' outer s, or in no orbital, as between the atoms. Most metals' empty p shells aren't projected on, so their neighbours' counts and shares take in part of that weight.", "The d shell of La is wide enough to take in part of the neighbours' states, so its weight in the filled states and at the Fermi level can be too high.", "The f shell of La is empty in the free atom, so its count is mixed in from other states, and its weight in the filled states and at the Fermi level depends much on the projection."], "structure": {"cell": {"a": 7.406, "b": 4.199, "c": 7.441, "beta": 108.97}, "sites": [["La", "2m", 0.2472, 0, 0.7451], ["La", "2n", 0.2551, 0.5, 0.2571], ["Ga", "1a", 0, 0, 0], ["P", "1f", 0, 0.5, 0.5], ["S", "1e", 0.5, 0.5, 0], ["S", "1g", 0.5, 0, 0.5]], "relaxed_in": "r²SCAN+rVV10", "starting_structure": "a calculated one from the Alexandria database"}, "values": {"filled_shells": {"La 5d": {"electrons_per_atom": 2.0, "centre_eV": null, "lower_mark_eV": null, "upper_mark_eV": -0.4}, "La 4f": {"electrons_per_atom": 0.1, "centre_eV": -2.06, "lower_mark_eV": -4.4, "upper_mark_eV": -0.2}, "Ga 4s": {"electrons_per_atom": 1.2, "centre_eV": -5.4, "lower_mark_eV": -5.8, "upper_mark_eV": -4.0}, "Ga 4p": {"electrons_per_atom": 2.1, "centre_eV": -0.59, "lower_mark_eV": -2.0, "upper_mark_eV": -0.2}, "P 3p": {"electrons_per_atom": 3.8, "centre_eV": -2.25, "lower_mark_eV": -2.8, "upper_mark_eV": -1.9}, "S 3p": {"electrons_per_atom": 4.6, "centre_eV": -4.08, "lower_mark_eV": -4.5, "upper_mark_eV": -3.4}}, "states_at_the_fermi_level_per_eV_per_atom": 0.3, "mean_states_per_eV_per_atom_in_ranges_from_the_fermi_level": {"−1.5 to 0 eV": 0.5, "−0.3 to 0 eV": 0.45, "0 to 0.3 eV": 0.29, "0 to 1.5 eV": 0.56}, "shares_at_the_fermi_level_percent": {"La 5d": 55, "Ga 4p": 26, "La 4f": 8, "S 3p": 4, "P 3p": 2, "the rest": 4}, "states_at_the_fermi_level_per_eV_per_atom_of_its_element": {"La 5d": 0.34, "La 4f": 0.051, "Ga 4s": 0.001, "Ga 4p": 0.62, "P 3p": 0.056, "S 3p": 0.048}}, "ground_state": {"method": "r²SCAN+rVV10", "program": "our DFT code", "energy_above_hull_meV_per_atom": 84, "magnetic_order": "none"}, "notes_on_the_results": {"notes": ["Part of La 5d lies far down, among the s bands, which pull its lower mark down to −7.7 eV, and can pull its centre too, which comes out at −2.46 eV, so neither is given as a value.", "Within 1.5 eV of the Fermi level the density of states, per eV and atom and averaged over about 0.1 eV, is highest (1.14) at −0.60 eV. It stays above half of that from −0.88 to −0.23 eV. Unaveraged, it is under 0.002, as in a gap or a very light band, from about −1.54 to −1.14 eV."]}, "run_times": {"this_property": ["Our DFT code, r²SCAN+rVV10 single point with density of states (8 atoms, 225 k-points, 1,600-point k-mesh for the density of states): 60 s on 16 vCPUs (Intel Xeon)."]}}